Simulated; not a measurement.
{"formula": "YAg2SbS4", "space_group": "P2/m", "property": "electric field gradients and quadrupole couplings", "method": {"name": "r²SCAN", "program": "dft", "known_error": "In our tests on 74 crystals, 83 quadrupole couplings of various elements lay typically 10% from the measured ones, and within 25% four times in five, though small ones can be far off."}, "notes": ["The gradients are for atoms at rest. Vzz is the tensor's principal value of largest size. A coupling is the size of eQVzz/h, for the isotope's tabulated quadrupole moment Q (Stone, IAEA, INDC(NDS)-0833, 2021). A site's number counts its element's sites in the structure's order.", "Spin–orbit coupling is left out, which can move the gradients at and beside Sb. In our tests it moved some heavy elements' by next to nothing, and Bi's in Bi₂Se₃ by over half.", "The remaining notes are on the crystal's structure and ground state.", "r²SCAN puts Cu's and Ag's filled d levels too high, so such a compound's gap is typically 0.6 to 1.1 eV too narrow, and can close."], "caution": "Some of these results are doubtful; see the notes after them.", "structure": {"cell": {"a": 6.645, "b": 3.972, "c": 6.937, "beta": 110.98}, "sites": [["Ag", "1a", 0, 0, 0], ["Ag", "1f", 0, 0.5, 0.5], ["Y", "1e", 0.5, 0.5, 0], ["Sb", "1g", 0.5, 0, 0.5], ["S", "2m", 0.259, 0, 0.7496], ["S", "2n", 0.2531, 0.5, 0.2466]], "relaxed_in": "r²SCAN", "starting_structure": "a calculated one from the Alexandria database"}, "values": {"sites": {"Ag1": {"Vzz_1e21_V_per_m2": 1.66, "asymmetry": 0.34}, "Ag2": {"Vzz_1e21_V_per_m2": 1.08, "asymmetry": 0.11}, "Y": {"Vzz_1e21_V_per_m2": 2.61, "asymmetry": 0.16}, "Sb": {"Vzz_1e21_V_per_m2": 1.14, "asymmetry": 0.88, "Vzz_axis": "at 67° to its shortest bond (to S)", "isotope": "121Sb", "quadrupole_coupling_size_MHz": 15.0, "highest_NQR_line_MHz": 4.04}, "S1": {"Vzz_1e21_V_per_m2": 6.78, "asymmetry": 0.12, "isotope": "33S", "quadrupole_coupling_size_MHz": 11.4, "highest_NQR_line_MHz": 5.7}, "S2": {"Vzz_1e21_V_per_m2": -7.56, "asymmetry": 0.15, "isotope": "33S", "quadrupole_coupling_size_MHz": 12.7, "highest_NQR_line_MHz": 6.36}}}, "ground_state": {"method": "r²SCAN", "program": "dft", "energy_above_hull_meV_per_atom": 53, "magnetic_order": "none"}, "notes_on_the_results": {"notes": ["By Löwdin's projections, Sb's p orbital along the axis of Vzz holds 0.75 electrons, and the two across it 0.76 each on average. These counts move charge from anions to cations, so they compare only between sites with like neighbours, and to about 0.03 electron. In our tests an imbalance of under 0.2 electron followed the gradient poorly.", "Where the asymmetry is near 1, Vzz's sign and axis say little."]}, "run_times": {"this_property": ["r²SCAN single point with electric field gradients (8 atoms, 240 k-points): 9 s on 4 vCPUs (AMD EPYC).", "r²SCAN single point (8 atoms, 240 k-points): 19 s on 4 vCPUs (AMD EPYC).", "Together these used 1.9 vCPU-minutes."]}}